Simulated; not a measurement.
{"formula": "Zn2FeSbO6", "space_group": "R3", "property": "lattice thermal conductivity", "of": {"temperature_K": 300}, "method": {"name": "the phonons' Boltzmann equation with three-phonon, four-phonon and isotope scattering but none by spins, and wave-like tunnelling between branches, on forces from r²SCAN+U", "program": "The DFT code, phono3py 4.13 and FourPhonon 1.3, with our own scripts for the force constants", "known_error": "In our test of r²SCAN near 300 K on 44 crystals that are bonded in three dimensions, it lay typically 13% above single crystals' measured values and 50% above polycrystals', and one in ten was off by a factor of 2. None of those was a metal or a magnet, or held hydrogen."}, "notes": ["The crystal is taken as perfectly ordered, and any mixing of its elements on one kind of site, as in a solid solution, would usually lower the conductivity, and greatly if their masses differ widely.", "The conductivity is a mean over directions, for the perfect lattice as it is at 0 K, whether or not that survives to this temperature.", "The force constants were fitted to the forces in 70 randomly displaced supercells, with Born charges found by perturbation theory with PBEsol+U, on the crystal as relaxed in that, with a U of 3.5 eV on Fe.", "The strongest bonds set the cubic forces' share, which says little of a loosely held atom.", "The carriers' medians are weighted by the heat that each mode carries, and that of the free path needn't be the product of the other two. These medians follow whichever modes still carry the heat, so more scattering can raise them.", "Branches are counted from the lowest at each wavevector.", "The phonons' mesh has 1,089 wavevectors, and a listed mode's share of the heat is that of all its equivalent wavevectors together. The modes nearest Γ also stand for the longer waves that the mesh misses, so their shares, and those of the lowest frequencies, depend on the mesh.", "Tunnelling between branches is in the conductivity, and is left out of the shares of the heat and of the medians.", "An element's sites are numbered in the order in which the structure lists them.", "The heat capacity and the diffusivity too are the vibrations' alone.", "Wavevectors q are in the reciprocal axes of the conventional cell.", "The values leave out spin–orbit coupling.", "The remaining notes are on the crystal's structure and ground state.", "In our tests on oxides, the gap in r²SCAN with a U missed measured ones by 0.5 eV on average, and was about as often too wide as too narrow.", "r²SCAN+U can choose the wrong magnetic order, or give one to a crystal that really has none."], "structure": {"cell": {"a": 5.177, "c": 13.759}, "sites": [["Zn", "3a", 0, 0, 0], ["Zn", "3a", 0, 0, 0.4954], ["Fe", "3a", 0, 0, 0.2184], ["Sb", "3a", 0, 0, 0.7135], ["O", "9b", 0.0396, 0.3468, 0.7857], ["O", "9b", 0.0425, 0.6872, 0.2874]], "relaxed_in": "r²SCAN+U (U = 2.5 eV on Fe)", "starting_structure": "a calculated one from the Alexandria database"}, "values": {"conductivity_W_per_m_K": 5.9, "conductivity_by_axis_W_per_m_K": {"a": 5.7, "b": 5.7, "c": 6.1}, "isotopically_pure_conductivity_W_per_m_K": 5.9, "conductivity_in_100_nm_grains_W_per_m_K": 3.7, "frequency_below_which_heat_is_carried_in_100_nm_grains_cm-1": {"50%": 83, "90%": 235}, "percent_of_heat_by_the_lowest_three_branches_in_100_nm_grains": 68, "lattice_thermal_diffusivity_mm2_per_s": 1.9, "isochoric_heat_capacity_MJ_per_m3_K": 3.01, "heat_carriers": {"median_free_path_nm": 46, "median_speed_km_per_s": 3.3, "median_lifetime_ps": 12, "percent_of_heat_capacity_that_carries_half_the_heat": 0.4}, "frequency_below_which_heat_is_carried_cm-1": {"50%": 63, "90%": 186}, "percent_of_heat_by_frequency_cm-1": {"0 to 50": 38, "50 to 100": 40, "100 to 150": 7, "150 to 200": 8, "200 to 250": 2, "250 to 300": 2, "over 300": 3}, "percent_of_heat_by_branch": {"1": 18, "2": 33, "3": 29, "4": 2, "5": 2, "6": 1, "7 to 30": 15}, "modes_that_carry_the_most_heat": [{"branch": 3, "at": "q = (1/11, 0, 0)", "equivalent_wavevectors": 6, "frequency_cm-1": 49, "speed_km_per_s": 7.2, "lifetime_ps": 33, "percent_of_heat": 10.5}, {"branch": 3, "at": "q = (0, 0, 1/3)", "equivalent_wavevectors": 2, "frequency_cm-1": 53, "speed_km_per_s": 6.4, "lifetime_ps": 51, "percent_of_heat": 6.3}, {"branch": 2, "at": "q = (1/11, 0, 0)", "equivalent_wavevectors": 6, "frequency_cm-1": 25, "speed_km_per_s": 3.7, "lifetime_ps": 57, "percent_of_heat": 4.8}, {"branch": 2, "at": "q = (1/11, 0, 1/3)", "equivalent_wavevectors": 6, "frequency_cm-1": 39, "speed_km_per_s": 3.6, "lifetime_ps": 55, "percent_of_heat": 4.7}, {"branch": 2, "at": "q = (0, 1/11, 1/3)", "equivalent_wavevectors": 6, "frequency_cm-1": 39, "speed_km_per_s": 3.5, "lifetime_ps": 40, "percent_of_heat": 3.3}, {"branch": 3, "at": "q = (1/11, 0, 1/3)", "equivalent_wavevectors": 6, "frequency_cm-1": 70, "speed_km_per_s": 6.2, "lifetime_ps": 12, "percent_of_heat": 3.0}, {"branch": 3, "at": "q = (0, 1/11, 1/3)", "equivalent_wavevectors": 6, "frequency_cm-1": 69, "speed_km_per_s": 6.1, "lifetime_ps": 11, "percent_of_heat": 2.8}, {"branch": 1, "at": "q = (1/11, 0, 0)", "equivalent_wavevectors": 6, "frequency_cm-1": 23, "speed_km_per_s": 3.3, "lifetime_ps": 39, "percent_of_heat": 2.7}], "heat_capacity_weighted_anharmonic_linewidth_percent_of_frequency": 2.6, "cubic_forces_at_classical_thermal_displacements_percent_of_harmonic": 15, "four_phonon_percent_of_heat_carrying_phonons_scattering": 13, "tunnelling_percent_of_conductivity": 7}, "ground_state": {"method": "r²SCAN+U", "program": "dft", "energy_above_hull_meV_per_atom": 21, "magnetic_order": "antiferromagnetic"}, "notes_on_the_results": {"notes": ["The forces are those of the antiferromagnetic state that was calculated, at 0 K. Its spins then have less symmetry than the crystal, so the fit averages the force constants over their domains, and misses the harmonic forces by 0.6%. Heat that the spins carry is left out, and so is their scattering of phonons. That scattering would lower the lattice's part, above all where the spins are disordered. In our test at 300 K, MnF₂, MnO and MnTe, and NiO and Fe₂O₃ with a U, came out at 0.7 to 1.4 times their measured conductivities, but Cr₂O₃ at 3.4 times.", "The conductivity would be 14% higher without four-phonon scattering, and unchanged in the relaxation-time approximation.", "Our own correction for the longest sound waves, which phono3py's mesh samples poorly, gives 16% of the conductivity.", "The grains' walls are taken to scatter every phonon. The conductivity in grains includes 0.43 W/(m K) of tunnelling, which was calculated again with the walls' scattering added to the modes' widths.", "Tunnelling isn't calculated again for the mean values without four-phonon scattering and with one isotope of each element, but is held at 0.43 W/(m K).", "By the fitted force constants, the lowest optical mode at Γ is 111 cm⁻¹, moving the atoms mostly along c, with 85% of its kinetic energy on Zn (62% on Zn1 and 23% on Zn2); and the lowest mode of the waves that double the cell, at q = (0, 1/2, 1), is 89 cm⁻¹, with 56% of its kinetic energy on Zn (32% on Zn1 and 24% on Zn2), 22% on Sb and 14% on O. A mode can be low because its atoms are heavy, so these shares needn't show which atom is held most loosely.", "A separate calculation of its harmonic spectrum, by frozen waves, found no imaginary mode at its own wavevectors."]}, "run_times": {"this_property": ["Drawing of randomly displaced supercells: 2 s on 4 vCPUs (Intel Xeon).", "r²SCAN+U single point, 74 runs (spin-polarised): from 8 s (60 atoms, 6 k-points) to 46 s (100 atoms, 6 k-points) on 16 vCPUs (AMD EPYC), summing to 29 min.", "PBEsol+U single point (20 atoms, 48 k-points, spin-polarised): 32 s on 4 vCPUs (AMD EPYC).", "PBEsol+U single point (20 atoms, 192 k-points, spin-polarised): 28 s on 16 vCPUs (AMD EPYC).", "PBEsol+U relaxation (20 atoms, 48 k-points, spin-polarised, 6 steps): 16 s on 16 vCPUs (AMD EPYC).", "PBEsol+U single point with band energies, 2 runs (20 atoms, 192 k-points, spin-polarised): 24 s (bands at 14 k-points) and 37 s (bands at 133 k-points) on 16 vCPUs (AMD EPYC).", "PBEsol+U DFPT permittivity and Born charges with their ground state (20 atoms, 72 k-points, further k-points of its own for the field's response, spin-polarised): 76 s on 16 vCPUs (AMD EPYC).", "phono3py and FourPhonon, phonon Boltzmann transport with three-phonon scattering and randomly sampled four-phonon processes, after a fit of force constants to given forces (10 atoms, 1,089 three-phonon q-points): 5.1 min on 16 vCPUs (AMD EPYC).", "Together these used 9.8 vCPU-hours."]}}